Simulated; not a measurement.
{"formula": "Sc4PdGa3", "space_group": "P4/mmm", "property": "plasma frequency and Fermi velocity", "method": {"name": "r²SCAN", "program": "The DFT code and BoltzTraP2 26.3.1", "known_error": "In our tests on 28 metals, its plasma frequencies missed the measured ones by 13% in the median and were mostly too high, most of all in the magnets Fe and FeSn, at 1.7 and 2.6 times the measured."}, "notes": ["BoltzTraP2 interpolated the bands from 156 irreducible k-points. The sums over the Fermi surface are at 300 K, without spin–orbit coupling. The plasma frequency is Drude's, unscreened. All electrons are taken to have one mean free path λ, which isn't calculated. Correlations that make electrons heavier are left out."], "structure": {"cell": {"a": 3.339, "c": 13.253}, "sites": [["Sc", "2g", 0, 0, 0.1211], ["Sc", "2g", 0, 0, 0.3734], ["Pd", "1c", 0.5, 0.5, 0], ["Ga", "1d", 0.5, 0.5, 0.5], ["Ga", "2h", 0.5, 0.5, 0.2467]], "relaxed_in": "r²SCAN", "starting_structure": "a calculated one from the Alexandria database"}, "values": {"plasma_frequency_eV": 3.28, "rms_fermi_velocity_1e5_m_per_s": 4.51, "resistivity_times_mean_free_path_1e-16_ohm_m2": 21.7, "lowest_plasma_frequency_eV": 2.32, "highest_plasma_frequency_eV": 3.67, "resistivity_times_mean_free_path_along_best_axis_1e-16_ohm_m2": 17.4, "resistivity_times_mean_free_path_along_worst_axis_1e-16_ohm_m2": 42.7}, "ground_state": {"method": "r²SCAN", "program": "dft", "energy_above_hull_meV_per_atom": 25, "magnetic_order": "none"}, "notes_on_the_results": {"notes": ["The plasma frequency is 3.67 eV in the ab plane and 2.32 along c, with a root mean square of 3.28. On their own k-mesh, these sums have 0.37 states per eV and atom at the Fermi level.", "The resistivity times λ is 17.4 × 10⁻¹⁶ Ω m² in the ab plane and 42.7 along c, with a harmonic mean of 21.7."]}, "run_times": {"this_property": ["r²SCAN single point with band energies, 2 runs (8 atoms, 288 k-points): 13 s (bands at 63 k-points) and 24 s (bands at 156 k-points) on 4 vCPUs (AMD EPYC).", "r²SCAN single point with band energies (8 atoms, 288 k-points, bands at 320 k-points): 9 s on 16 vCPUs (AMD EPYC).", "BoltzTraP2, band interpolation and Boltzmann transport, 2 runs (8 atoms, 7 bands): 6 s (63 irreducible k-points) and 7 s (156 irreducible k-points) on 4 vCPUs (AMD EPYC).", "Together these used 5.7 vCPU-minutes."]}}